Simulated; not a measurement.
{"series": "Core levels after a step on α-cristobalite SiO₂(101) with 4.9 single silanols per nm²: SiMe₃Cl binds at O–H and loses L as HL", "what_changes": "which ligand L reacts", "about": "These values are gathered from the members' own records, and the series may have further members that aren't given here. A pair of members is compared in the methods that have both. The methods disagree on it if two put it in opposite orders, each by more than any stated margin, and it's otherwise too close to tell if one is within that margin. Signs are counted likewise. A percentage is null where the mean size is within the margin. Agreement between methods doesn't show that they're right.", "quantities": [{"quantity": "Si 2p3/2 binding energy from the clean face's vacuum level, in eV", "methods_and_checks": ["Plane-wave PAW DFT in VASP 6.6.1, as the difference of total energies with and without a core hole, corrected on a surface for the hole's periodic images. Each functional takes the same structure, which r²SCAN+rVV10 in our DFT code relaxed, mostly from a learned potential's proposal. Each element's binding energies are tied to one measured line, so the functionals' agreement on their size shows little, and it's their changes between members that test them. The runs have a frozen core, and on our test molecules r²SCAN's 2p shifts of Al, Si, P and S were on average 6 to 7% larger than all-electron PySCF's, by up to 0.6 eV, and some metals' were off by as large a share or more. A small shift whose initial- and final-state parts nearly cancel can be off by a larger one. A member with unlike atoms of an element gives the sort that its note names. Unless the quantity names an element, that atom can be of another element from one member to the next, as the one that binds comes first. Outside metals each face has its own zero, its vacuum level, so a change of binding energy between faces includes that of their potentials, and spectra wouldn't show it as it stands. Members can differ in their site and coverage, and their own records have the known errors."], "members": [{"member": "Cl", "note": "2p3/2 of Si in C3H9Si, bonded to 3 C, and to O of the surface; its sort is unchecked against measurements", "r²SCAN": 106.42, "HSE06": 106.45, "PBEsol": 106.36}, {"member": "Me", "note": "2p3/2 of Si in C2H6ClSi, bonded to 2 C and Cl, and to O of the surface; its own record has a doubt; its sort is unchecked against measurements", "r²SCAN": 107.83, "HSE06": 107.87, "PBEsol": 107.71}], "agreement": {"margin": 0.1, "all methods": {"on_each_member's_sign": {"agree": 2, "disagree": 0}, "on_each_pair's_order": {"agree": 1, "disagree": 0}}, "HSE06 against r²SCAN": {"on_each_member's_sign": {"agree": 2, "disagree": 0}, "on_each_pair's_order": {"agree": 1, "disagree": 0}, "mean_difference": 0.035, "mean_absolute_difference_as_percent_of_the_mean_size": 0.0, "mean_absolute_difference_in_changes_between_members_as_percent_of_their_mean_size": 0.7}, "PBEsol against r²SCAN": {"on_each_member's_sign": {"agree": 2, "disagree": 0}, "on_each_pair's_order": {"agree": 1, "disagree": 0}, "mean_difference": -0.09, "mean_absolute_difference_as_percent_of_the_mean_size": 0.1, "mean_absolute_difference_in_changes_between_members_as_percent_of_their_mean_size": 4.3}}}, {"quantity": "C 1s binding energy from the clean face's vacuum level, in eV", "methods_and_checks": ["Plane-wave PAW DFT in VASP 6.6.1, as the difference of total energies with and without a core hole, corrected on a surface for the hole's periodic images. Each functional takes the same structure, which r²SCAN+rVV10 in our DFT code relaxed, mostly from a learned potential's proposal. Each element's binding energies are tied to one measured line, so the functionals' agreement on their size shows little, and it's their changes between members that test them. The runs have a frozen core, and on our test molecules r²SCAN's 2p shifts of Al, Si, P and S were on average 6 to 7% larger than all-electron PySCF's, by up to 0.6 eV, and some metals' were off by as large a share or more. A small shift whose initial- and final-state parts nearly cancel can be off by a larger one. A member with unlike atoms of an element gives the sort that its note names. Unless the quantity names an element, that atom can be of another element from one member to the next, as the one that binds comes first. Outside metals each face has its own zero, its vacuum level, so a change of binding energy between faces includes that of their potentials, and spectra wouldn't show it as it stands. Members can differ in their site and coverage, and their own records have the known errors."], "members": [{"member": "Cl", "note": "1s of C in C3H9Si, bonded to 3 H and Si; its sort is unchecked against measurements", "r²SCAN": 289.59, "HSE06": 289.61, "PBEsol": 289.6}, {"member": "Me", "note": "1s of C in C2H6ClSi, bonded to 3 H and Si; its own record has a doubt; its sort is unchecked against measurements", "r²SCAN": 290.02, "HSE06": 290.06, "PBEsol": 290.04}], "agreement": {"margin": 0.1, "all methods": {"on_each_member's_sign": {"agree": 2, "disagree": 0}, "on_each_pair's_order": {"agree": 1, "disagree": 0}}, "HSE06 against r²SCAN": {"on_each_member's_sign": {"agree": 2, "disagree": 0}, "on_each_pair's_order": {"agree": 1, "disagree": 0}, "mean_difference": 0.03, "mean_absolute_difference_as_percent_of_the_mean_size": 0.0, "mean_absolute_difference_in_changes_between_members_as_percent_of_their_mean_size": 4.7}, "PBEsol against r²SCAN": {"on_each_member's_sign": {"agree": 2, "disagree": 0}, "on_each_pair's_order": {"agree": 1, "disagree": 0}, "mean_difference": 0.015, "mean_absolute_difference_as_percent_of_the_mean_size": 0.0, "mean_absolute_difference_in_changes_between_members_as_percent_of_their_mean_size": 2.3}}}, {"quantity": "shift from the substrate's own line, of a surface atom that the species has changed, in eV", "methods_and_checks": ["Plane-wave PAW DFT in VASP 6.6.1, as the difference of total energies with and without a core hole, corrected on a surface for the hole's periodic images. Each functional takes the same structure, which r²SCAN+rVV10 in our DFT code relaxed, mostly from a learned potential's proposal. Each element's binding energies are tied to one measured line, so the functionals' agreement on their size shows little, and it's their changes between members that test them. The runs have a frozen core, and on our test molecules r²SCAN's 2p shifts of Al, Si, P and S were on average 6 to 7% larger than all-electron PySCF's, by up to 0.6 eV, and some metals' were off by as large a share or more. A small shift whose initial- and final-state parts nearly cancel can be off by a larger one. A member with unlike atoms of an element gives the sort that its note names. Unless the quantity names an element, that atom can be of another element from one member to the next, as the one that binds comes first. Outside metals each face has its own zero, its vacuum level, so a change of binding energy between faces includes that of their potentials, and spectra wouldn't show it as it stands. Members can differ in their site and coverage, and their own records have the known errors."], "members": [{"member": "Cl", "note": "1s of surface O bonded to Si, and to Si of the species; its sort is unchecked against measurements", "r²SCAN": -0.56, "HSE06": -0.59, "PBEsol": -0.54}, {"member": "Me", "note": "1s of surface O bonded to Si, and to Si of the species; its own record has a doubt; its sort is unchecked against measurements", "r²SCAN": -0.01, "HSE06": -0.03, "PBEsol": 0.0}], "agreement": {"margin": 0.1, "all methods": {"on_each_member's_sign": {"agree": 1, "disagree": 0, "too_close_to_tell": 1}, "on_each_pair's_order": {"agree": 1, "disagree": 0}}, "HSE06 against r²SCAN": {"on_each_member's_sign": {"agree": 1, "disagree": 0, "too_close_to_tell": 1}, "on_each_pair's_order": {"agree": 1, "disagree": 0}, "mean_difference": -0.025, "mean_absolute_difference_as_percent_of_the_mean_size": 8.8, "mean_absolute_difference_in_changes_between_members_as_percent_of_their_mean_size": 1.8}, "PBEsol against r²SCAN": {"on_each_member's_sign": {"agree": 1, "disagree": 0, "too_close_to_tell": 1}, "on_each_pair's_order": {"agree": 1, "disagree": 0}, "mean_difference": 0.015, "mean_absolute_difference_as_percent_of_the_mean_size": 5.3, "mean_absolute_difference_in_changes_between_members_as_percent_of_their_mean_size": 1.8}}}]}